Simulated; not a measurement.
{"formula": "C21H30AgF6Sb", "space_group": "R3", "property": "orbital make-up of the electronic states", "method": {"name": "r²SCAN+rVV10, with Löwdin's projections of the states", "program": "our DFT code", "known_error": "In our tests on 61 crystals, our DFT code and VASP agreed within 0.05 eV on a centre and 1 point on a share nine times in ten, but another choice of orbitals often changes a share by 10 to 60% of itself, and typically moves a centre by 0.1 eV, or by 0.3 for an early metal's d and 0.7 for a metal's p."}, "notes": ["Our DFT code projects the states on free atoms' orbitals, made orthogonal by Löwdin's method, and our own script averages over energy, so counts and shares are approximate.", "A shell's centre is the mean energy of the middle 80% of its filled states, over all its element's atoms, and its marks are the means around their 10% and 90% points. Its count includes its share of the bonds, so a formally empty shell has one too.", "What a shell has below the lowest energy that is counted, as in the 2s bands of N, O and F, is left out, so its count can be short.", "Energies are from the valence-band top, and states are counted down to −12 eV, or −17 for Sb 5s. A shell may have gaps between its marks, so its centre is a mean and needn't be a level. Weight in a distant band can pull a mark far out, and the centre too.", "The shares of the highest filled and the lowest empty state are means over any states that are degenerate with them. Those within 0.3 eV can differ, since a flatter band nearby can outweigh that state.", "The rest of the states lies in shells that aren't named, such as most elements' outer s, or in no orbital, as between the atoms. Most metals' empty p shells aren't projected on, so their neighbours' counts and shares take in part of that weight.", "These states are calculated without spin–orbit coupling, which would split Sb 5p.", "The remaining notes are on the crystal's structure and ground state.", "r²SCAN+rVV10 puts Cu's and Ag's filled d levels too high, so such a compound's gap is typically 0.6 to 1.1 eV too narrow, and can close."], "values": {"filled_shells": {"Ag 4d": {"electrons_per_atom": 9.7, "centre_eV": -2.55, "lower_mark_eV": -3.9, "upper_mark_eV": -1.3}, "C 2p": {"electrons_per_atom": 2.9, "centre_eV": -3.77, "lower_mark_eV": -7.8, "upper_mark_eV": -1.3}, "Sb 5s": {"electrons_per_atom": 0.6, "centre_eV": -9.43, "lower_mark_eV": -9.5, "upper_mark_eV": -9.4}, "Sb 5p": {"electrons_per_atom": 0.8, "centre_eV": -6.3, "lower_mark_eV": -6.4, "upper_mark_eV": -5.2}, "H 1s": {"electrons_per_atom": 0.7, "centre_eV": -4.65, "lower_mark_eV": -8.5, "upper_mark_eV": -1.8}, "F 2p": {"electrons_per_atom": 5.6, "centre_eV": -4.21, "lower_mark_eV": -6.5, "upper_mark_eV": -3.2}}, "shares_within_0.3_eV_of_the_valence_band_top_percent": {"C 2p": 82, "Ag 4d": 10, "H 1s": 4, "the rest": 4}, "shares_within_0.3_eV_of_the_conduction_band_bottom_percent": {"Sb 5s": 50, "F 2p": 34, "H 1s": 4, "C 2p": 3, "the rest": 9}, "shares_of_the_highest_filled_state_percent": {"C 2p": 83, "Ag 4d": 9, "H 1s": 4, "the rest": 4}, "shares_of_the_lowest_empty_state_percent": {"Sb 5s": 47, "F 2p": 32, "H 1s": 7, "C 2p": 3, "the rest": 12}}, "structure": {"cell": {"a": 11.29, "c": 13.881}, "sites": [["Ag", "3a", 0, 0, 0.0015], ["C", "9b", 0.0018, 0.2463, 0.5722], ["C", "9b", 0.0829, 0.4048, 0.5609], ["C", "9b", 0.0961, 0.8847, 0.594], ["C", "9b", 0.1054, 0.751, 0.5932], ["C", "9b", 0.1324, 0.4542, 0.6619], ["C", "9b", 0.1907, 0.7655, 0.681], ["C", "9b", 0.2135, 0.4236, 0.5118], ["Sb", "3a", 0, 0, 0.2834], ["H", "9b", 0.0073, 0.6568, 0.5873], ["H", "9b", 0.0264, 0.4471, 0.5254], ["H", "9b", 0.0267, 0.8791, 0.5373], ["H", "9b", 0.0653, 0.2609, 0.0486], ["H", "9b", 0.0574, 0.8989, 0.6626], ["H", "9b", 0.1189, 0.3768, 0.2952], ["H", "9b", 0.1339, 0.4167, 0.1717], ["H", "9b", 0.1483, 0.7282, 0.752], ["H", "9b", 0.1359, 0.0945, 0.8343], ["H", "9b", 0.1756, 0.8073, 0.4436], ["F", "9b", 0.0774, 0.9207, 0.2027], ["F", "9b", 0.1593, 0.0816, 0.3609]], "relaxed_in": "r²SCAN+rVV10", "starting_structure": "a measured one from the Crystallography Open Database"}, "ground_state": {"method": "r²SCAN+rVV10", "program": "our DFT code", "energy_above_hull_meV_per_atom": 124, "magnetic_order": "none"}, "notes_on_the_results": {"notes": ["The remaining notes are on the crystal's structure and ground state.", "Its volume ends 5% smaller than in the measured structure from which it began. The calculation leaves out thermal and zero-point expansion."]}, "run_times": {"this_property": ["Our DFT code, r²SCAN+rVV10 single point with density of states (59 atoms, 4×4×4 k-mesh, 7×7×7 k-mesh for the density of states): 62 s on 16 vCPUs (AMD EPYC)."]}}